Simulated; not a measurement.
{"title": "The resistivity that dilute O adds to Zr3Al", "method": "Plane-wave PAW DFT in our DFT code, at 570 eV with a Fermi–Dirac smearing of 0.1 eV. In a small cell of 64 sites, r²SCAN relaxed each defect from one or more shaken starts with no symmetry, and the lowest end was searched for lower electronic and magnetic states in each functional but LAK, which is run without spin, and only where r²SCAN finds no moment. A moment that gains under 0.01 eV is dropped. That form, and up to two within 0.2 eV of it, were then relaxed with their symmetry held in a large cell of 216 sites at the crystal's own lattice, which chose between them. The resistivity is that of a lone defect in the infinite metal, to all orders in the large cell's self-consistent potential (on 3×3×3 k-points), and is averaged over its equivalent sites and orientations. One at.% is one defect for each 100 of the crystal's atoms. PBEsol, RPBE and LAK take the same structure, scaled to their own volume of the crystal. It's the cold, dilute limit, with no phonons, clusters or Kondo effect, and with no spin–orbit coupling unless that is named.", "our tests": "In our r²SCAN tests on about ten symmetric defects in six good metals, a denser mesh or a smearing of 0.04 eV changed the resistivity by at most 2%, and a cell of half the size by at most 4% (or 5% for one very weak scatterer). On 28 impurities' places, about twice as many fresh starts of the same kinds found nothing lower by more than about 0.01 eV, but other kinds of start often did. The functionals' spread is no bound on the error. Every guest between the sites also had a separate search, which began with it in a host atom's place. That found a lower form for about one in twelve, all in compounds, and their records give that form or tell of it. About half of all the guests between the sites also had a wider search in VASP, which led to a form lower than ours for about 4% of them, so some of the rest probably have one too. Where H, B, C, N, O, F, P, S, Cl or Ar stands for a host atom, it was also searched from farther off that site. That found a lower form or pair at about one site in five, as their records say. Other guests had that search only in a few roomy hosts. About 600 of the searched sites also had a wider search in VASP, which led to a still lower form or pair at about 4% of them, so some of the rest probably have one too.", "lab check": "This method passed its lab check on elemental metals. The main method differed from the measured residual resistivities of 67 solutes and vacancies, in 12 elemental metals, by 30% on average, where our limit for passing is 35%. The 6 vacancies were off by a factor of 1.6 on average (5 too high), and the 12 solutes in cobalt by a factor of 1.6 on average (11 too low). The worst was a magnetic solute, too low by a factor of 4.9 in r²SCAN, but within a quarter in three other functionals. The main method differed from 6 less certain values, among them Ru's only two, by a factor of 2.3 on average. We found no measurement for Rh, Ir or a compound.", "host": {"formula": "Zr3Al", "structure": "L12", "space group": "Pm-3m (221)", "a, b and c in r²SCAN, Å": [4.379, 4.379, 4.379]}, "defects": [{"defect": "O between the sites", "the added resistivity in the dilute limit, in µΩ·cm per at.%, as a mean over directions": {"r²SCAN": 28.1, "PBEsol": 23.9, "RPBE": 28.7, "LAK": 28.3}, "the methods' range, as % of their mean": 18, "that resistivity from the small cell, in r²SCAN": {"relaxed": 27.7}, "the relaxed defect, in r²SCAN": {"nearest atoms' distances from it, Å (and those of their sites in the perfect crystal)": ["6 Zr at 2.25 (2.19)"], "largest move of a host atom, Å": 0.06, "swelling of the crystal at a fixed number of sites, Å³, from the stress": 6.2, "Bader charge, e": -1.55, "host atoms' median Bader charges, e": {"Zr": 0.42, "Al": -1.25}}, "search": {"starts": 7, "of which ended in this form": 2, "next lowest ends, in r²SCAN": [{"eV higher, in the small cell": 0.83, "nearest atoms": {"Al": 1, "Zr": 4}, "shortest distance, Å": 1.91}, {"eV higher, in the small cell": 1.67, "nearest atoms": {"Al": 1, "Zr": 3}, "shortest distance, Å": 1.85}]}}, {"defect": "O bound to a vacancy on the Zr site", "the added resistivity in the dilute limit, in µΩ·cm per at.%, as a mean over directions": {"r²SCAN": 45.8, "PBEsol": 44.5, "RPBE": 46.2, "LAK": 47.2}, "the methods' range, as % of their mean": 6, "that resistivity from the small cell, in r²SCAN": {"relaxed": 44.6, "with the host's atoms left on their sites": 42.3}, "the relaxed defect, in r²SCAN": {"nearest atoms' distances from it, Å (and those of their sites in the perfect crystal)": ["4 Zr at 2.19 (2.19)", "1 Zr at 2.31 (2.29)"], "largest move of a host atom, Å": 0.09, "distance from the site's middle, Å": 2.09, "swelling of the crystal at a fixed number of sites, Å³, from the stress": -3.8}, "search": {"starts": 6, "of which ended in this form": 3, "next lowest ends, in r²SCAN": [{"eV higher, in the small cell": 1.33, "nearest atoms": {"Al": 1, "Zr": 3}, "shortest distance, Å": 1.86}, {"eV higher, in the small cell": 3.06, "nearest atoms": {"Al": 2}, "shortest distance, Å": 1.86}]}}, {"defect": "O bound to a vacancy on the Al site", "the added resistivity in the dilute limit, in µΩ·cm per at.%, as a mean over directions": {"r²SCAN": 14.4, "PBEsol": 11.8, "RPBE": 13.7, "LAK": 17.1}, "the methods' range, as % of their mean": 37, "that resistivity from the small cell, in r²SCAN": {"relaxed": 14.9, "with the host's atoms left on their sites": 10.2}, "the relaxed defect, in r²SCAN": {"nearest atoms' distances from it, Å (and those of their sites in the perfect crystal)": ["1 Al at 2.01 (2.00)", "4 Zr at 2.22 (2.20)"], "largest move of a host atom, Å": 0.08, "distance from the site's middle, Å": 2.38, "swelling of the crystal at a fixed number of sites, Å³, from the stress": 1.5, "Bader charge, e": -1.6, "host atoms' median Bader charges, e": {"Zr": 0.42, "Al": -1.25}}, "search": {"starts": 6, "of which ended in this form": 4, "next lowest ends, in r²SCAN": [{"eV higher, in the small cell": 0.45, "nearest atoms": {"Zr": 5}, "shortest distance, Å": 2.16}]}}], "where it sits": {"about": "Each place's energy over the lowest one's, in eV, with any host atom that it replaces returned to the crystal. Vibrations are left out, and this doesn't say how much dissolves. The energies depend on the host's chemical potentials, and are given at the two outer bounds, where one of its own point defects costs nothing. A compound that forms a second phase first can stop an eV or more short of either. A functional is left out if those defects lack it, or if in it they would form by themselves. A place that is lowest at both bounds is lowest at any composition, and otherwise these don't settle it.", "at the bound that is rich in Zr": {"between the sites": {"r²SCAN": 0.0, "PBEsol": 0.0, "RPBE": 0.0}, "bound to a vacancy on the Zr site": {"r²SCAN": 1.92, "PBEsol": 1.93, "RPBE": 1.66}, "bound to a vacancy on the Al site": {"r²SCAN": 1.64, "PBEsol": 1.42, "RPBE": 1.37}}, "at the bound that is rich in Al": {"between the sites": {"r²SCAN": 0.0, "PBEsol": 0.0, "RPBE": 0.0}, "bound to a vacancy on the Zr site": {"r²SCAN": 1.49, "PBEsol": 1.5, "RPBE": 1.27}, "bound to a vacancy on the Al site": {"r²SCAN": 2.93, "PBEsol": 2.73, "RPBE": 2.55}}, "halfway between those": {"between the sites": {"r²SCAN": 0.0, "PBEsol": 0.0, "RPBE": 0.0}, "bound to a vacancy on the Zr site": {"r²SCAN": 1.7, "PBEsol": 1.71, "RPBE": 1.47}, "bound to a vacancy on the Al site": {"r²SCAN": 2.29, "PBEsol": 2.07, "RPBE": 1.96}}}, "series": ["The resistivity of O between the sites in conductors for wiring", "The resistivity of foreign atoms between the sites of Zr3Al", "The resistivity of O in place of an atom in conductors for wiring", "The resistivity of foreign atoms on the Zr site of Zr3Al", "The resistivity of foreign atoms on the Al site of Zr3Al"], "structures, in r²SCAN": {"crystal": {"primitive vectors, Å": [[4.3786, 0.0, 0.0], [0.0, 4.3786, 0.0], [0.0, 0.0, 4.3786]], "atoms, Å": ["Zr 0 2.1893 2.1893", "Zr 2.1893 2.1893 0", "Zr 2.1893 0 2.1893", "Al 0 0 0"], "supercell, in primitive vectors": [[3, 0, 3], [0, 3, 3], [-3, 0, 3]]}, "O between the sites": {"place in the crystal, Å": [2.189, 2.189, 2.189], "nearest atoms, from there": ["O 0 0 0", "Zr 2.246 0 0", "Zr -2.246 0 0", "Zr 0 0 -2.246", "Zr 0 -2.246 0", "Zr 0 0 2.246", "Zr 0 2.246 0", "Al 2.192 -2.192 -2.192", "Al 2.192 2.192 -2.192", "Al 2.192 2.192 2.192", "Al -2.192 -2.192 -2.192", "Al -2.192 -2.192 2.192", "Al -2.192 2.192 2.192", "Al -2.192 2.192 -2.192", "Al 2.192 -2.192 2.192"]}, "O bound to a vacancy on the Zr site": {"place in the crystal, Å": [0.0, 2.189, 2.189], "nearest atoms, from there": ["O 2.088 0 0", "Zr -2.127 0 2.154", "Zr -2.127 0 -2.154", "Zr -2.127 -2.154 0", "Zr -2.127 2.154 0", "Zr 2.1 0 -2.189", "Zr 2.1 -2.189 0", "Zr 2.1 0 2.189", "Zr 2.1 2.189 0", "Al 0.002 -2.231 -2.231", "Al 0.002 -2.231 2.231", "Al 0.002 2.231 2.231", "Al 0.002 2.231 -2.231", "Zr -4.355 0 0", "Zr 4.399 0 0", "Zr -0.018 0 4.433", "Zr -0.018 0 -4.433", "Zr -0.018 4.433 0", "Zr -0.018 -4.433 0", "Al 4.336 -2.177 -2.177", "Al 4.336 2.177 -2.177", "Al 4.336 2.177 2.177", "Al -4.335 -2.178 2.178", "Al 4.336 -2.177 2.177", "Al -4.335 -2.178 -2.178", "Al -4.335 2.178 -2.178", "Al -4.335 2.178 2.178"]}, "O bound to a vacancy on the Al site": {"place in the crystal, Å": [0.0, 0.0, 0.0], "nearest atoms, from there": ["O 0 2.377 0", "Zr 0 2.188 2.208", "Zr 2.208 2.188 0", "Zr 0 2.188 -2.208", "Zr -2.208 2.188 0", "Zr -2.217 -2.213 0", "Zr 0 -2.213 -2.217", "Zr 0 -2.213 2.217", "Zr 2.217 -2.213 0", "Zr 2.246 -0.004 2.246", "Zr 2.246 -0.004 -2.246", "Zr -2.246 -0.004 -2.246", "Zr -2.246 -0.004 2.246", "Al 0 -4.336 0", "Al 4.343 0.005 0", "Al 0 0.005 4.343", "Al 0 0.005 -4.343", "Al -4.343 0.005 0", "Al 0 4.39 0", "Zr -2.186 -4.376 2.186", "Zr 2.186 -4.376 -2.186", "Zr 2.186 -4.376 2.186", "Zr -2.186 -4.376 -2.186"]}}, "run_times": ["r²SCAN relaxation of the perfect crystal in our DFT code (4 atoms): 7 s on 8 vCPUs (AMD EPYC).", "r²SCAN relaxations from several starts, without symmetry, in our DFT code, 3 runs (64 to 65 atoms): 1,982 to 2,381 s each on 16 vCPUs (AMD EPYC, Intel Xeon 6975P-C).", "r²SCAN search for lower electronic states in our DFT code, 3 runs (64 to 65 atoms): 457 to 1,292 s each on 16 vCPUs (AMD EPYC, AMD EPYC 9755, Intel Xeon 6975P-C).", "PBEsol stresses of the perfect crystal, for its volume, in our DFT code (4 atoms): 21 s on 8 vCPUs (AMD EPYC).", "PBEsol search for lower electronic states in our DFT code, 3 runs (64 to 65 atoms): 208 to 491 s each on 16 vCPUs (AMD EPYC 9755, AMD EPYC 9R45, Intel Xeon).", "RPBE stresses of the perfect crystal, for its volume, in our DFT code (4 atoms): 21 s on 8 vCPUs (AMD EPYC).", "RPBE search for lower electronic states in our DFT code, 3 runs (64 to 65 atoms): 225 to 656 s each on 16 vCPUs (AMD EPYC, Intel Xeon).", "r²SCAN relaxation in our DFT code, 3 runs (216 to 217 atoms): 161 to 361 s each on 16 vCPUs (AMD EPYC, Intel Xeon 6975P-C, Intel Xeon Platinum 8488C).", "r²SCAN residual resistivity in our DFT code, 7 runs (64 to 217 atoms): 102 to 960 s each on 16 vCPUs (AMD EPYC, AMD EPYC 9755, Intel Xeon, Intel Xeon 6975P-C).", "PBEsol residual resistivity in our DFT code, 2 runs (216 to 217 atoms): 673 to 800 s each on 16 vCPUs (AMD EPYC 9755, Intel Xeon 6975P-C).", "RPBE residual resistivity in our DFT code, 2 runs (216 to 217 atoms): 225 to 362 s each on 16 vCPUs (AMD EPYC, AMD EPYC 9R45).", "LAK stresses of the perfect crystal, for its volume, in our DFT code (4 atoms): 19 s on 8 vCPUs (AMD EPYC).", "LAK residual resistivity in our DFT code (217 atoms): 782 s on 16 vCPUs (Intel Xeon 6975P-C).", "r²SCAN single point on the perfect supercell in our DFT code, 2 runs (64 to 216 atoms): 20 to 64 s each on 16 vCPUs (AMD EPYC, Intel Xeon 6975P-C).", "PBEsol single point on the perfect supercell in our DFT code (216 atoms): 50 s on 16 vCPUs (Intel Xeon 6975P-C).", "RPBE single point on the perfect supercell in our DFT code (216 atoms): 40 s on 16 vCPUs (AMD EPYC).", "r²SCAN stresses of the perfect crystal, for its volume, in our DFT code (4 atoms): 13 s on 8 vCPUs (AMD EPYC).", "LAK residual resistivity in our DFT code, in which at least one calculation stopped for want of memory, 2 runs: 412 to 571 s each on 16 vCPUs (AMD EPYC 9755, Intel Xeon 6975P-C).", "LAK residual resistivity in our DFT code, 2 runs (216 atoms): 31 to 38 s each on one H100.", "r²SCAN residual resistivity in our DFT code, in which at least one calculation stopped for want of memory: 702 s on 16 vCPUs (Intel Xeon 6975P-C).", "r²SCAN residual resistivity in our DFT code (216 atoms): 33 s on one H100.", "PBEsol residual resistivity in our DFT code, in which at least one calculation stopped for want of memory: 397 s on 16 vCPUs (Intel Xeon 6975P-C).", "PBEsol residual resistivity in our DFT code (216 atoms): 24 s on one H100.", "RPBE residual resistivity in our DFT code, in which at least one calculation stopped for want of memory: 336 s on 16 vCPUs (Intel Xeon 6975P-C).", "RPBE residual resistivity in our DFT code (216 atoms): 25 s on one H100."]}